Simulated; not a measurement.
{"material": "amorphous SiO₂", "defect": "interstitial N", "method": "These results are calculated by density functional theory, in the hybrid HSE06 unless a key names another functional. The film is modelled by 6 periodic cells, with no surface, which were chosen from 12 for a low energy, a wide gap and few dangling bonds. First the learned potential PET-MAD-S 1.6 quenched them from the melt at about 80 K/ps, with springs to keep hot anions from pairing. r²SCAN then aged each by keeping whichever of over 100 local disturbances lowered it, and r²SCAN+rVV10 relaxed it to zero stress. Plain r²SCAN then relaxed its atoms once more. Each site is a random hollow of a cell. The film only relaxes about the defect, and isn't melted or annealed with it, so an impurity that was there during growth may be bonded otherwise. The search can move the defect by a bond or more, and to another place at each charge. Our plane-wave PAW DFT code relaxed each charge at fixed volume and spin, first in r²SCAN (500 eV) from distorted starts and from the neighbouring charges' structures, and then in HSE06 (450 eV) from the best of those, at the k-point (¼, ¼, ¼), with Γ too for the band edges. Spin–orbit coupling and zero-point motion are left out. Charged cells have Kumagai and Oba's correction, and vertical levels that of Gake et al., both in our own code, with the film's dielectric constants from perturbation theory in r²SCAN, at Γ in one to three of its cells.", "known_error": "In our tests, mostly on vacancies, H and main-group guests in oxides and nitrides, a site's thermodynamic level in HSE06 moved by 0.05 eV in VASP at the same structures (root mean square), by 0.2 in a cell four times as large, and by 0.2 with 60% more starts, which moved a mean of six sites by 0.1. Most hardly moved, and a few by 1 eV or more. Those starts moved HSE06's vertical levels by 0.4 eV, and formation energies in both HSE06 and r²SCAN by 0.2, apart from two sites in Si₃N₄. Where we compared them, HSE06's gaps of such cells lay from about 1.5 eV under measured ones (SiO₂ and AlN) to about 1 over (Nb₂O₅), so whether a level near an edge is in a real film's gap isn't settled.", "check_against_measurements": "In HSE06, eleven vertical levels in amorphous oxides were 0.9 eV from measured absorption, photoemission and detrapping energies (root mean square), which misses our bar of 0.6, though an absorption also has the attraction that these leave out. The error in a change was 1.2 eV, against 2.1 for predicting none. HSE06's thermodynamic levels in two silicate glasses failed against redox potentials in melts: under 80% of pairs were in order, and changes were worse than predicting none. A melt compensates each charge and these cells don't, and the errors follow the defect's charge, by about 1 eV for each unit.", "warnings": ["Some of these results are doubtful; see the notes after them."], "definitions": "A level is the Fermi level at which two relaxed charges are equal in energy, whatever barrier lies between them. A vertical level keeps the atoms of its first charge, and has no attraction between electron and hole. Each method's edges are its own highest filled and lowest empty levels of the same cell with nothing added. They can be tail states, and they and the film's own traps can lie on the miscoordinated atoms that a fast quench leaves. U is the level at which a charge gains an electron less that at which it loses one. It is given only at sites where every carrier is on or beside the defect, so its mean needn't be the difference of the mean levels. A carrier counts as spread if under about half of it lies in a sphere of 15 atoms' volume. So small a cell can't hold a shallow, hydrogen-like state. A state with no unpaired electron is spin-restricted. Each method has its own state of each charge, which is the lowest that it found, except that one with a spread carrier has to be 0.7 eV lower to count, and one with a carrier trapped elsewhere 0.5 eV. Charges that weren't tried can be lower, as the film itself can trap further carriers. A bond is any contact within 0.45 Å of the covalent radii's sum that no third atom bridges at over 80°. Formation energies have the Fermi level at the method's own valence edge, and exchange atoms with N₂ molecules. They leave out what the glass itself gained, where undoing the defect shows a gain. An atom's spin or share is that in its Voronoi cell.", "charges_tried": ["+1", "0", "−1", "−2"], "charges_left_out_as_too_large_for_the_cell": ["−3"], "site": "4 of 6", "place_angstrom": [5.82, 9.96, 7.62], "the_host_cells_atoms_by_number_of_bonds_in_r2scan": {"O": {"2": 72}, "Si": {"4": 36}}, "structure_before_relaxing_made_from_the_r2scan_host": {"lattice_angstrom": [[11.41, 0.223, 0.147], [0.223, 12.046, -0.093], [0.147, -0.094, 12.041]], "positions_angstrom": {"O1": [6.45, 6.72, 9.76], "O2": [2.23, 5.91, 9.3], "O3": [4.02, 2.93, 5.45], "O4": [10.4, 8.56, 7.47], "O5": [5.74, 7.65, 3.22], "O6": [7.11, 5.96, 4.76], "O7": [0.32, 7.21, 5.34], "O8": [8.82, 6.35, 10.98], "O9": [1.37, 2.46, 5.57], "O10": [2.19, 7.84, 0.59], "O11": [10.82, 7.59, 9.81], "O12": [8.54, 3.82, 3.38], "O13": [9.56, 9.75, 0.67], "O14": [0.62, 6.13, 2.06], "O15": [2.11, 3.49, 10.1], "O16": [2.99, 0.72, 0.73], "O17": [9.32, 1.79, 11.4], "O18": [7.53, 3.39, 10.34], "O19": [2.1, 5.39, -0.1], "O20": [8.38, 8.29, 9.2], "O21": [4.98, 0.57, 4.84], "O22": [0.73, 9.84, 1.33], "O23": [10.17, 10.09, 9.67], "O24": [11.16, 5.97, 7.54], "O25": [3.62, 11.52, 2.97], "O26": [10.0, 3.88, 6.52], "O27": [7.49, 8.54, 4.92], "O28": [10.43, 8.42, 2.69], "O29": [8.2, 3.86, 0.78], "O30": [3.13, 5.92, 2.19], "O31": [2.86, -0.24, 10.22], "O32": [2.95, 11.1, 7.57], "O33": [11.42, 5.29, 10.76], "O34": [10.65, 7.32, 0.34], "O35": [8.27, 2.16, 5.46], "O36": [7.47, 8.48, 11.68], "O37": [3.11, 10.21, 0.08], "O38": [9.35, 5.94, 2.15], "O39": [6.85, 1.59, 12.06], "O40": [8.44, 2.44, 8.03], "O41": [0.8, 11.22, 8.96], "O42": [5.89, 10.27, 3.75], "O43": [2.76, 7.3, 4.4], "O44": [5.35, 11.64, 11.32], "O45": [9.19, 6.81, 5.99], "O46": [11.1, 11.71, 11.49], "O47": [2.26, 4.69, 4.49], "O48": [6.73, 4.58, 8.16], "O49": [2.59, 4.38, 7.09], "O50": [1.54, 11.88, 5.49], "O51": [7.61, 9.15, 2.22], "O52": [5.39, 0.44, 1.81], "O53": [3.8, 2.08, 2.99], "O54": [6.28, 2.6, 3.87], "O55": [11.81, 1.99, 10.95], "O56": [10.29, 11.2, 2.79], "O57": [11.46, 3.49, 8.66], "O58": [3.84, 10.42, 5.31], "O59": [6.74, 5.4, 2.25], "O60": [1.11, 9.35, 10.81], "O61": [11.14, 1.33, 4.03], "O62": [2.44, 7.03, 6.97], "O63": [10.72, 1.42, 1.46], "O64": [1.68, 9.3, 5.96], "O65": [4.7, 5.42, 4.09], "O66": [1.8, 1.4, 8.53], "O67": [9.22, 4.8, 8.84], "O68": [4.54, 5.96, 8.07], "O69": [8.6, 1.27, 3.06], "O70": [7.46, 11.13, 0.4], "O71": [6.77, 7.05, 7.12], "O72": [10.57, 1.37, 6.57], "Si73": [7.89, 2.45, 3.93], "Si74": [8.23, 4.77, 2.11], "Si75": [3.82, 0.72, 2.11], "Si76": [6.12, 0.23, 0.39], "Si77": [1.97, 6.35, 1.17], "Si78": [8.0, 2.65, 11.69], "Si79": [2.95, 5.78, 7.85], "Si80": [3.76, 11.54, 11.54], "Si81": [0.41, 1.15, 5.37], "Si82": [2.25, 11.88, 8.77], "Si83": [7.95, 3.77, 8.85], "Si84": [1.83, 7.72, 5.65], "Si85": [2.46, 10.69, 6.08], "Si86": [10.61, 7.2, 6.61], "Si87": [1.05, 2.46, 9.49], "Si88": [10.56, 6.99, 1.92], "Si89": [4.66, 11.19, 4.19], "Si90": [10.52, 4.55, 7.9], "Si91": [2.54, 3.59, 5.66], "Si92": [7.95, 9.63, 0.71], "Si93": [9.93, 8.66, 9.0], "Si94": [10.43, 6.55, 10.97], "Si95": [10.15, 0.79, 2.86], "Si96": [11.5, 10.68, 10.33], "Si97": [10.6, 9.87, 1.92], "Si98": [6.05, 6.09, 3.54], "Si99": [10.74, 1.23, 11.89], "Si100": [1.75, 9.32, 0.18], "Si101": [3.17, 5.84, 3.8], "Si102": [6.7, 8.92, 3.54], "Si103": [7.73, 7.46, 10.43], "Si104": [1.66, 4.98, 10.49], "Si105": [4.8, 2.09, 4.31], "Si106": [9.32, 2.41, 6.65], "Si107": [7.63, 7.13, 5.74], "Si108": [6.13, 6.09, 8.27], "N109": [5.82, 9.96, 7.62]}}, "gap_in_hse06_ev": 7.47, "gap_in_r2scan_ev": 6.37, "levels": [{"charges": "+1/0", "above_valence_edge_in_hse06_ev": 2.13, "below_conduction_edge_in_hse06_ev": 5.34, "above_valence_edge_in_r2scan_ev": 1.22}, {"charges": "0/−1", "above_valence_edge_in_hse06_ev": 5.13, "below_conduction_edge_in_hse06_ev": 2.34, "above_valence_edge_in_r2scan_ev": 4.1}, {"charges": "−1/−2", "above_valence_edge_in_hse06_ev": 5.77, "below_conduction_edge_in_hse06_ev": 1.7, "above_valence_edge_in_r2scan_ev": 4.77}], "vertical_levels": [{"from_charge": "+1", "to_charge": "0", "above_valence_edge_in_hse06_ev": 3.81, "below_conduction_edge_in_hse06_ev": 3.66}, {"from_charge": "0", "to_charge": "+1", "above_valence_edge_in_hse06_ev": 0.52, "below_conduction_edge_in_hse06_ev": 6.95}, {"from_charge": "0", "to_charge": "−1", "above_valence_edge_in_hse06_ev": 7.31, "below_conduction_edge_in_hse06_ev": 0.17}, {"from_charge": "−1", "to_charge": "0", "above_valence_edge_in_hse06_ev": 2.84, "below_conduction_edge_in_hse06_ev": 4.63}, {"from_charge": "−2", "to_charge": "−1", "above_valence_edge_in_hse06_ev": 3.17, "below_conduction_edge_in_hse06_ev": 4.3}], "u_by_charge_in_hse06_ev": {"0": 3.0, "−1": 0.64}, "states_in_hse06": [{"charge": "+1", "unpaired_electrons": 0, "carriers": "on or beside the defect", "lowest_of_the_charges_tried_at_fermi_levels": "below 2.13 eV", "formation_energy_in_hse06_ev": 1.88, "formation_energy_in_r2scan_ev": 2.77, "correction_included_in_hse06_ev": 0.5, "bonds_of_the_added_N": "O at 1.19, Si at 1.94, Si at 1.95 Å", "new_bonds_between_anions": ["O27–N109 at 1.19 Å"], "unpaired_electrons_tried_in_either_method": [0, 2], "starts": {"HSE06": 1, "r²SCAN": 31}, "largest_force_ev_per_angstrom": 0.013, "relaxed_positions_of_atoms_that_moved_over_0.15_angstrom": {"O27": [8.07, 9.62, 5.48], "O51": [7.54, 9.21, 2.09], "Si102": [6.57, 9.01, 3.32], "Si107": [7.66, 6.97, 5.86], "N109": [7.53, 8.69, 4.98]}}, {"charge": "0", "unpaired_electrons": 1, "carriers": "on or beside the defect", "lowest_of_the_charges_tried_at_fermi_levels": "above 2.13 eV and below 5.13 eV", "formation_energy_in_hse06_ev": 4.01, "formation_energy_in_r2scan_ev": 3.99, "bonds_of_the_added_N": "O at 1.30, Si at 1.77, Si at 1.77 Å", "new_bonds_between_anions": ["O27–N109 at 1.30 Å"], "atoms_with_most_spin": [{"atom": "O27", "spin": 0.62, "from_the_added_atom_angstrom": 1.3, "bonds": "N at 1.30 Å"}, {"atom": "N109", "spin": 0.32}], "other_minima": [{"uncorrected_energy_over_this_in_hse06_ev": 0.24, "unpaired_electrons": 1}, {"uncorrected_energy_over_this_in_hse06_ev": 0.88, "unpaired_electrons": 3}], "unpaired_electrons_tried_in_either_method": [1, 3], "starts": {"HSE06": 3, "r²SCAN": 41}, "largest_force_ev_per_angstrom": 0.006, "relaxed_positions_of_atoms_that_moved_over_0.15_angstrom": {"O27": [8.05, 9.67, 5.54], "O42": [5.77, 10.3, 3.61], "N109": [7.47, 8.66, 4.97]}}, {"charge": "−1", "unpaired_electrons": 0, "carriers": "on or beside the defect", "lowest_of_the_charges_tried_at_fermi_levels": "above 5.13 eV and below 5.77 eV", "formation_energy_in_hse06_ev": 9.14, "formation_energy_in_r2scan_ev": 8.09, "correction_included_in_hse06_ev": 0.38, "bonds_of_the_added_N": "O at 1.56, Si at 1.69, Si at 1.86 Å", "new_bonds_between_anions": ["O27–N109 at 1.56 Å"], "other_minima": [{"uncorrected_energy_over_this_in_hse06_ev": 0.9, "unpaired_electrons": 2}], "unpaired_electrons_tried_in_either_method": [0, 2], "starts": {"HSE06": 2, "r²SCAN": 41}, "largest_force_ev_per_angstrom": 0.043, "relaxed_positions_of_atoms_that_moved_over_0.15_angstrom": {"O5": [5.88, 7.77, 3.29], "O17": [9.23, 1.69, 11.58], "O27": [8.37, 8.82, 4.24], "O31": [2.7, -0.17, 10.28], "O39": [6.72, 1.66, 12.01], "O42": [6.01, 10.43, 3.82], "O48": [6.64, 4.44, 8.27], "O51": [7.3, 9.38, 2.02], "O68": [4.48, 5.85, 8.2], "O70": [7.47, 11.21, 0.09], "O71": [6.71, 6.87, 7.24], "Si92": [7.87, 9.72, 0.61], "Si98": [6.13, 6.23, 3.61], "Si102": [6.88, 9.06, 3.62], "Si107": [7.59, 7.15, 5.9], "Si108": [6.06, 5.96, 8.37], "N109": [7.32, 8.74, 5.39]}}, {"charge": "−2", "unpaired_electrons": 1, "carriers": "on or beside the defect", "lowest_of_the_charges_tried_at_fermi_levels": "above 5.77 eV", "formation_energy_in_hse06_ev": 14.92, "formation_energy_in_r2scan_ev": 12.85, "correction_included_in_hse06_ev": 1.34, "bonds_of_the_added_N": "Si at 1.68, Si at 1.83 Å", "atoms_with_most_spin": [{"atom": "N109", "spin": 0.86}], "unpaired_electrons_tried_in_either_method": [1], "starts": {"HSE06": 1, "r²SCAN": 27}, "largest_force_ev_per_angstrom": 0.02, "relaxed_positions_of_atoms_that_moved_over_0.15_angstrom": {"O1": [6.44, 6.54, 9.77], "O3": [4.12, 3.11, 5.43], "O5": [6.1, 7.9, 3.42], "O13": [9.26, 9.66, 0.86], "O14": [0.59, 5.92, 1.94], "O16": [2.94, 0.7, 0.93], "O17": [9.07, 1.63, 11.64], "O20": [8.33, 8.17, 9.1], "O21": [4.96, 0.69, 5.09], "O22": [0.29, 9.38, 1.57], "O23": [9.98, 10.05, 9.75], "O25": [3.87, 11.5, 3.11], "O27": [8.72, 9.74, 3.4], "O28": [10.19, 7.99, 2.77], "O29": [7.7, 3.67, 0.83], "O31": [2.54, -0.23, 10.45], "O32": [2.9, 11.11, 7.73], "O36": [7.36, 8.45, 11.52], "O37": [2.62, 10.27, 0.38], "O38": [9.41, 5.59, 1.75], "O39": [6.5, 1.51, 11.63], "O41": [0.67, 11.05, 9.01], "O42": [6.21, 10.54, 4.06], "O44": [5.03, 11.39, 11.4], "O47": [2.37, 4.8, 4.47], "O48": [6.68, 4.42, 8.15], "O50": [1.68, 11.94, 5.53], "O51": [6.8, 9.52, 1.87], "O52": [5.47, 0.47, 1.68], "O55": [11.49, 2.09, 10.93], "O56": [10.47, 11.26, 2.79], "O58": [3.98, 10.5, 5.49], "O59": [6.79, 5.59, 2.28], "O60": [0.85, 9.29, 10.97], "O65": [4.8, 5.69, 4.06], "O66": [1.59, 1.31, 8.63], "O70": [7.38, 11.16, -0.1], "O71": [6.79, 6.88, 7.17], "Si74": [8.11, 4.69, 2.03], "Si75": [3.95, 0.68, 2.19], "Si76": [5.94, 0.14, 0.17], "Si78": [7.75, 2.53, 11.65], "Si80": [3.45, 11.46, 11.76], "Si82": [2.07, 11.81, 8.91], "Si87": [0.89, 2.46, 9.52], "Si88": [10.52, 6.78, 1.81], "Si89": [4.87, 11.26, 4.39], "Si92": [7.67, 9.69, 0.58], "Si96": [11.33, 10.62, 10.43], "Si97": [10.04, 9.67, 2.34], "Si98": [6.22, 6.34, 3.61], "Si99": [10.58, 1.23, 11.95], "Si100": [1.35, 9.22, 0.43], "Si101": [3.25, 5.98, 3.77], "Si102": [7.15, 9.28, 3.57], "N109": [7.52, 8.71, 5.27]}}], "notes_on_the_results": {"warnings": ["HSE06 often shares a hole between two O in silica, as at five of our six sites of Al there, where spin resonance finds it on one."]}}